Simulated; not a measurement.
{"formula": "MgIr", "space_group": "Cmmm", "property": "Bader charges", "method": {"name": "r²SCAN, with Bader's analysis of the density", "program": "our DFT code", "known_error": "In our tests on over 100 crystals, our DFT code's and VASP's mean charges of an element differed by 0.01 e in the median, and by about 0.3 e at most, in perchlorates, where our DFT code's match a calculation with all the electrons."}, "notes": ["Sites are numbered by element in the order of the structure's list, and are given only where an element's atoms differ by 0.05 e or more.", "A Bader charge is not an oxidation state: in a salt it's usually smaller, and in an alloy it also counts how the atoms share the space.", "Our own script averages the atoms' charges, and gives any maximum of the density on a bond between two like atoms of a non-metal or metalloid to those atoms.", "Electrons between the atoms, as in an electride, count as an atom's unless the density has a maximum there.", "The values leave out spin–orbit coupling."], "caution": "The crystal's structure or ground state is in some doubt; see the notes after the results.", "structure": {"cell": {"a": 3.021, "b": 13.687, "c": 4.379}, "sites": [["Mg", "2a", 0, 0, 0], ["Mg", "4j", 0, 0.1568, 0.5], ["Ir", "2c", 0.5, 0, 0.5], ["Ir", "4i", 0, 0.3276, 0]], "relaxed_in": "r²SCAN", "starting_structure": "a calculated one from the Alexandria database"}, "values": {"mean_charges_e": {"Mg": 1.61, "Ir": -1.61}, "charges_of_unlike_sites_e": {"Ir1": -1.82, "Ir2": -1.5}, "mean_basin_volumes_Å3": {"Mg": 5.0, "Ir": 25.2}}, "ground_state": {"method": "r²SCAN", "program": "our DFT code", "energy_above_hull_meV_per_atom": 92, "magnetic_order": "none"}, "notes_on_the_results": {"notes": ["The remaining notes are on the crystal's structure and ground state.", "The crystal lies 92 meV per atom above another structure of this formula, one from the Materials Project in space group Cmce."]}, "run_times": {"this_property": ["Our DFT code, r²SCAN single point with Bader charges (6 atoms, 960 k-points): 33 s on 4 vCPUs (Intel Xeon)."]}}